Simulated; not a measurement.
{"material": "amorphous Ta₄₀W₄₀Si₂₀", "nominal_atomic_percent": {"Si": 20, "Ta": 40, "W": 40}, "how_its_cells_were_made": "The learned potential PET-MAD-S 1.6 cooled 6 melts of about 100 atoms (starting temperature 3300 to 3700 K) at 37 to 40 K/ps, with its pressure corrected to DFT's, to 45% of their starting temperature, and then to 300 K in a few ps. VASP, in r²SCAN at one k-point, without spin, then relaxed each glass's atoms and volume at 0 K. So fast a quench leaves more disorder than a real glass has, and the composition may really crystallise or unmix.", "cell": "Number 5 of 6. One cell's values scatter about the glass's.", "atoms_in_the_cell": {"Si": 20, "Ta": 40, "W": 40}, "structure": {"method": "A learned potential's quench, relaxed in r²SCAN by VASP.", "cubic_cell_side_angstrom": 11.817, "positions_angstrom": {"Si": [[5.55, 4.85, 4.35], [4.17, 10.63, 7.3], [7.23, 4.85, 11.62], [7.28, 1.5, 7.99], [10.65, 4.33, 6.77], [5.72, 9.12, 6.17], [4.44, 9.15, 11.07], [2.38, 2.75, 7.52], [1.27, 1.19, 11.68], [8.63, 8.79, 11.77], [10.28, 4.48, 1.69], [6.42, 0.76, 2.88], [8.98, 11.15, 5.79], [4.06, 2.07, 10.19], [9.16, 6.52, 10.87], [1.78, 10.42, 6.6], [3.1, 6.71, 7.82], [8.35, 5.33, 6.74], [11.44, 4.08, 9.45], [3.63, 8.91, 3.27]], "Ta": [[4.06, 6.72, 10.27], [7.37, 8.44, 2.05], [4.75, 1.47, 7.29], [9.06, 3.35, 8.56], [10.41, 6.82, 5.89], [2.18, 0.55, 8.97], [5.48, 8.58, 8.67], [7.12, 10.23, 4.23], [2.59, 9.26, 9.06], [9.41, 2.31, 5.77], [3.5, 4.37, 5.97], [2.51, 1.24, 5.44], [8.2, 1.01, 10.44], [11.53, 0.13, 5.39], [8.06, 2.32, 1.19], [1.99, 8.41, 11.79], [1.14, 1.48, 2.72], [5.68, 1.07, 0.26], [7.92, 6.33, 4.25], [5.21, 10.26, 1.79], [6.48, 3.62, 6.62], [10.14, 6.24, 8.6], [7.61, 3.25, 3.76], [6.98, 5.77, 9.06], [10.67, 0.46, 0.86], [9.62, 0.47, 7.89], [1.35, 6.17, 9.9], [10.02, 9.34, 7.36], [2.61, 5.52, 0.79], [7.23, 10.69, 7.87], [2.02, 10.69, 4.04], [10.7, 7.09, 2.98], [6.76, 10.3, 10.93], [5.5, 6.4, 6.56], [9.69, 10.59, 10.23], [11.1, 1.5, 10.08], [6.4, 3.03, 9.78], [3.19, 8.33, 5.79], [10.99, 9.1, 0.88], [0.59, 3.2, 5.12]], "W": [[11.23, 10.59, 3.02], [0.66, 10.74, 10.82], [5.01, 11.57, 9.48], [11.79, 2.16, 7.62], [4.1, 4.42, 8.64], [0.73, 7.83, 7.51], [0.3, 3.56, 0.23], [8.93, 0.44, 3.51], [10.51, 2.36, 2.99], [8.27, 8.34, 9.34], [4.66, 11.06, 4.73], [1.91, 3.28, 9.96], [3.05, 2.63, 0.81], [5.68, 7.79, 4.06], [7.02, 0.88, 5.55], [4.98, 2.22, 4.61], [6.07, 5.69, 2.0], [10.13, 4.67, 4.28], [1.45, 7.89, 2.64], [9.5, 9.16, 4.43], [1.09, 5.02, 7.43], [4.4, 7.53, 1.32], [5.32, 3.14, 2.13], [8.07, 11.18, 1.3], [3.44, 6.27, 3.67], [1.13, 6.21, 4.95], [2.97, 3.56, 3.47], [3.4, 11.45, 11.51], [0.1, 10.88, 8.27], [0.21, 8.88, 5.11], [8.62, 6.19, 1.45], [1.52, 10.78, 1.46], [4.8, 4.38, 11.49], [0.79, 4.76, 2.69], [7.86, 7.85, 6.75], [6.53, 7.36, 11.31], [11.4, 8.41, 9.95], [11.58, 6.41, 0.32], [3.73, 0.73, 2.63], [9.52, 3.92, 11.15]]}}, "density": {"method": "The volume that VASP's r²SCAN gave after the learned potential's quench.", "known_error": "Against 31 measured amorphous metals it was 3% high on average, and its root-mean-square error in a change was 9%.", "g_per_cm3": 15.2}, "resistivity": {"method": "Calculated by the Kubo–Greenwood formula, in r²SCAN without spin, by our plane-wave PAW DFT code, at 500 eV on a shifted 3×3×3 mesh. The formula's delta function is broadened to a half-width of 0.1 eV at 1/e of its height. The conductivity is averaged over the axes. The structure is VASP's relaxed one, with no thermal motion, so the temperature enters only by the Fermi function. Spin–orbit coupling, localisation beyond the cell, and a real sample's impurities, voids and surfaces are left out.", "known_error": "It narrowly missed our bar on 93 measured amorphous metals with under 40% of Mn, Fe and Co. It was about 10% low on average, and the root-mean-square error of the logarithm was 26% (32% among films), against 53% for one constant. By a split made afterwards, the 71 that are based on transition metals give 21% against 28%, with 83% of clearly different pairs in the right order, where our bar is 85%. All ten that measure over 300 µΩ cm came out at 0.4 to 0.7 of that. Only one of the 93 held nitrogen, and none was a boride or phosphide of an early transition metal.", "at_300_k_microohm_cm": 177.0, "at_other_broadenings_microohm_cm": {"0.05 eV": 185.0, "0.2 eV": 169.0, "0.4 eV": 164.0}, "notes_on_the_results": {"cautions": ["Among the checked alloys that were calculated at 100 to 200 µΩ cm, one constant did as well as this method (22%), so a small difference from another such alloy may not be real."]}}, "density_of_states": {"method": "Our sums over the same levels, in r²SCAN without spin, by our plane-wave PAW DFT code, each broadened by exp(−x²/s²) with s = 0.15 eV, and counting both spins.", "known_error": "It wasn't checked against measurements. A measured Sommerfeld coefficient is larger than the bare one, by the electrons' coupling to vibrations and spins.", "at_the_fermi_level_per_ev_and_atom": 0.55}, "run_times": ["r²SCAN ground state and Kubo–Greenwood sums in our DFT code (100 atoms): 261 s on 16 vCPUs (AMD EPYC)."]}